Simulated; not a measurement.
{"material": "amorphous SiO₂/largely crystalline HfO₂ with an oxide layer of 50% Bi and 50% Sn, at 3.6×10¹⁴ cations/cm²", "family": "thinner and thicker dipole layers between amorphous silica and largely crystalline hafnia", "design": {"dopant": "Bi", "codopant": "Sn", "share": 50, "cations": 4}, "added_cations_1e14_per_cm2": {"Bi": 1.81, "Sn": 1.81}, "method": "Learned potentials made this structure. NEP89 quenched the two films, and PET-MAD relaxed them, and then, with every mass set to 25 u, melted the middle of the stack at 5000 K, held it at 3200 K for 4.5 ps, cooled it to 1400 K in 9 ps and then to 100 K, and relaxed it. r²SCAN at 500 eV (PAW, Γ point, dipole correction) then relaxed it for up to 12 steps, towards 0.12 eV/Å. Atoms tagged 0 stayed where the potentials put them, and those tagged 2 moved as one body. The undoped stacks' and crystalline oxides' values were calculated beforehand in the DFT code, with the same PAW files. A threshold shift is the vacuum step of a blank, which is the same stack with a layer of HfO₂, less this stack's. The blank's layer has as many cations as this one. What HSE06 adds to the blank is taken from a blank with eight. No cell was tested for whether bonds still join the silica to the hafnia.", "check_against_measurements": "At this dose the method failed its check. With La, Al and Y, mean shifts from the blank were 0.165 V off, where predicting no shift gives 0.166, though the three came out in the measured order. From the stack with no layer, which wasn't the check's zero, they were 0.05 V off. The measured values were interpolated or scaled from other doses, and the other elements and quantities are unchecked at this one. No measured shift was compared for Bi. No measured shift was compared for Sn.", "limits": "There is no silicon channel, gate metal or fixed charge, and the layer was put at the interface by hand. The potentials have no explicit long-range electrostatics. PET-MAD's energies favour large dipoles more than r²SCAN's do, so it probably exaggerates differences between layers. The slab's free faces can set its gap. The melt's height is fixed by an assumed volume for each oxide, which the added thickness mostly repeats.", "note": "This is one small glass. Its step scatters from glass to glass by 0.6 to 1.2 V, depending on the layer, so only the mean of many is a prediction. A state's shares are as the DFT code divides it among the atoms, and another division would give other shares.", "zero_of_the_shifts": "The blank only adds HfO₂ to HfO₂, which should shift nothing, yet its vacuum step lies 0.21 ± 0.05 V from that of the stack with no layer, for an unknown cause. So the zero of these shifts is unsure by about that much, and those from the blank were mostly more negative than the measured ones. This layer's mean shift is negative from the blank and positive from the stack with no layer, so the calculation doesn't show which way it moves a threshold.", "threshold_shift_of_all_cells_V": {"mean": -0.192, "standard_error": 0.061, "cells": 123, "mean_from_the_stack_with_no_layer": 0.01}, "r2SCAN": {"vacuum_step_hafnia_less_silica_eV": -2.012, "slab_gap_eV": 2.126, "highest_filled_state_shares": {"Si": 0.01, "O": 0.82, "Hf": 0.02, "Sn": 0.0, "Bi": 0.15}, "lowest_empty_state_shares": {"Si": 0.05, "O": 0.51, "Hf": 0.01, "Sn": 0.42, "Bi": 0.0}, "threshold_shift_V": 0.426, "largest_force_left_eV_per_angstrom": 0.141, "dopants": {"Bi": {"effective_coordination_number": 3.44, "oxygen_bond_angstrom": 2.141, "share_of_its_oxygens_on_Si": 0.57, "share_of_its_oxygens_on_Hf": 0.43}, "Sn": {"effective_coordination_number": 4.77, "oxygen_bond_angstrom": 2.012, "share_of_its_oxygens_on_Si": 0.5, "share_of_its_oxygens_on_Hf": 0.6}}, "Si_O_Si_bridges": 41, "oxygens_on_one_Si": 14, "O_O_bonds": 0}, "structure_from_the_learned_potentials": {"cell_angstrom": [10.5, 10.5, 28.0], "elements": "Si Si Si Si O Si O O O O O O O O Si O Si O O O O Si Si O Si O Si Si O Si O Si O O Si O O Si Si O Si O O O Si O Si O O O O O O O O Si O O O Si O O O O O O Si O O O Si O O O O Hf Hf Hf O O Hf O Hf O Hf O O Hf O O Hf Hf O O Hf Hf O O Hf Hf O O O O Hf O O Hf O Hf O O Hf O O O O O O O Hf O O O O Hf Hf O O O O O Hf Hf O O O O O O O O Hf Hf Sn O Sn O O O O Bi Bi O O", "tags": "10110101010010101001100110010000001010010001110011011111001011010101111012222222211112211112212111111122111221212121221211121121221112221212222211111111111", "positions_angstrom": [[5.412, 1.272, 10.871], [0.029, 0.477, 6.206], [4.265, 5.444, 13.985], [1.355, 1.096, 9.865], [0.359, 4.674, 5.567], [0.74, 3.786, 11.191], [9.82, 3.483, 7.589], [8.463, 9.113, 12.19], [0.684, 6.24, 7.777], [6.715, 0.557, 11.514], [0.181, 1.954, 5.555], [3.672, 9.9, 7.859], [10.197, 7.452, 10.042], [10.15, 7.222, 5.578], [4.942, 3.784, 9.409], [7.643, 7.976, 5.656], [10.355, 6.074, 9.18], [6.54, 6.491, 7.454], [8.519, 3.264, 5.286], [4.822, 0.102, 9.96], [1.035, 8.925, 12.258], [5.299, 6.483, 8.466], [2.772, 0.63, 7.257], [4.503, 4.498, 12.698], [8.248, 10.458, 11.29], [7.267, 3.893, 7.509], [9.726, 9.904, 8.727], [3.618, 3.407, 11.884], [4.418, 3.445, 7.958], [9.18, 8.419, 6.083], [9.658, 9.838, 5.407], [4.358, 3.107, 6.388], [4.987, 6.878, 5.376], [2.139, 1.494, 8.485], [9.115, 6.834, 15.73], [1.559, 10.446, 6.415], [3.301, 9.719, 13.063], [0.732, 6.16, 6.147], [6.57, 6.749, 5.866], [5.127, 7.987, 9.107], [3.713, 6.039, 6.038], [9.44, 8.628, 7.702], [3.912, 6.239, 7.642], [5.861, 2.557, 9.963], [4.152, 9.279, 9.314], [3.624, 3.796, 10.318], [8.556, 4.02, 8.464], [9.779, 0.637, 7.651], [4.437, 1.966, 12.003], [5.438, 6.551, 14.236], [2.232, 6.563, 5.645], [0.636, 2.462, 10.266], [5.581, 5.28, 9.515], [8.973, 5.616, 16.828], [8.422, 3.235, 9.834], [2.41, 9.594, 11.722], [7.074, 5.351, 5.216], [8.817, 5.601, 8.787], [9.206, 1.178, 11.688], [9.993, 3.36, 5.978], [0.705, 5.045, 10.137], [2.219, 0.623, 11.146], [3.708, 4.437, 5.69], [0.563, 10.178, 9.575], [3.584, 1.677, 6.299], [10.012, 4.004, 12.209], [7.146, 3.866, 5.884], [2.041, 3.59, 12.198], [3.059, 8.796, 10.431], [8.454, 10.025, 9.724], [6.111, 7.163, 15.574], [5.812, 2.971, 5.654], [0.618, 2.423, 18.018], [0.728, 6.689, 22.732], [7.731, 6.688, 22.724], [4.231, 0.07, 21.254], [5.98, 2.734, 22.354], [7.73, 0.072, 21.256], [5.98, 4.205, 20.962], [9.482, 6.733, 20.769], [9.479, 2.734, 22.361], [9.616, 0.352, 16.902], [1.675, 6.64, 15.255], [7.154, 3.518, 15.555], [2.734, 10.448, 14.885], [5.981, 6.732, 20.769], [9.481, 4.205, 20.97], [3.9, 4.563, 17.193], [1.47, 4.794, 15.923], [0.63, 5.543, 19.125], [0.546, 9.492, 17.203], [7.731, 5.32, 21.251], [7.726, 3.882, 22.782], [4.172, 5.711, 19.091], [0.73, 5.322, 21.257], [8.174, 1.834, 15.716], [6.815, 0.341, 16.514], [7.713, 5.631, 19.09], [1.046, 2.9, 16.064], [2.532, 1.312, 18.58], [2.975, 2.849, 17.402], [7.582, 1.158, 14.015], [2.477, 1.485, 20.772], [2.479, 9.458, 20.97], [9.479, 1.379, 18.664], [9.806, 2.807, 15.29], [1.768, 1.586, 14.764], [0.728, 0.072, 21.257], [5.982, 1.482, 20.771], [7.27, 4.287, 17.3], [2.476, 6.736, 20.773], [0.73, 0.169, 19.137], [4.23, 5.32, 21.253], [2.897, 6.316, 13.805], [4.232, 6.687, 22.727], [4.487, 0.646, 15.188], [9.479, 9.456, 20.965], [4.231, 3.88, 22.78], [4.496, 8.325, 18.727], [5.981, 9.454, 20.965], [6.116, 9.981, 18.149], [7.246, 8.306, 18.439], [8.298, 2.695, 17.825], [0.73, 1.439, 22.732], [10.213, 6.686, 14.554], [9.658, 6.655, 18.629], [2.48, 2.734, 22.357], [9.716, 7.897, 16.832], [7.729, 9.13, 22.782], [0.727, 9.132, 22.782], [0.882, 8.089, 18.653], [4.307, 0.397, 19.04], [2.771, 7.337, 18.789], [2.479, 7.984, 22.358], [4.231, 9.129, 22.781], [0.73, 3.882, 22.784], [7.716, 0.271, 19.148], [7.73, 1.439, 22.731], [2.903, 6.579, 16.973], [4.229, 1.438, 22.726], [2.48, 4.206, 20.968], [9.479, 1.485, 20.775], [5.98, 7.982, 22.354], [9.479, 7.983, 22.355], [5.96, 6.869, 18.753], [5.54, 8.557, 16.105], [9.96, 7.793, 12.008], [5.968, 6.088, 16.836], [1.54, 8.721, 15.548], [4.205, 4.502, 15.277], [7.688, 7.276, 15.148], [8.223, 3.004, 11.932], [6.128, 10.163, 14.45], [2.284, 0.061, 17.051], [5.514, 3.774, 17.939]]}, "structure_after_r2SCAN": {"cell_angstrom": [10.5, 10.5, 28.0], "elements": "Si Si Si Si O Si O O O O O O O O Si O Si O O O O Si Si O Si O Si Si O Si O Si O O Si O O Si Si O Si O O O Si O Si O O O O O O O O Si O O O Si O O O O O O Si O O O Si O O O O Hf Hf Hf O O Hf O Hf O Hf O O Hf O O Hf Hf O O Hf Hf O O Hf Hf O O O O Hf O O Hf O Hf O O Hf O O O O O O O Hf O O O O Hf Hf O O O O O Hf Hf O O O O O O O O Hf Hf Sn O Sn O O O O Bi Bi O O", "tags": "10110101010010101001100110010000001010010001110011011111001011010101111012222222211112211112212111111122111221212121221211121121221112221212222211111111111", "positions_angstrom": [[5.436, 1.284, 10.839], [0.029, 0.477, 6.206], [4.401, 5.536, 13.762], [1.352, 1.096, 9.86], [0.359, 4.674, 5.567], [0.769, 3.8, 11.169], [9.82, 3.483, 7.589], [8.534, 9.15, 12.199], [0.684, 6.24, 7.777], [6.741, 0.563, 11.496], [0.181, 1.954, 5.555], [3.672, 9.9, 7.859], [10.155, 7.357, 10.202], [10.15, 7.222, 5.578], [4.946, 3.788, 9.397], [7.643, 7.976, 5.656], [10.361, 6.05, 9.19], [6.54, 6.491, 7.454], [8.519, 3.264, 5.286], [4.863, 0.108, 9.933], [1.255, 8.826, 12.327], [5.299, 6.483, 8.466], [2.772, 0.63, 7.257], [4.582, 4.496, 12.552], [8.276, 10.483, 11.255], [7.267, 3.893, 7.509], [9.726, 9.904, 8.727], [3.629, 3.395, 11.834], [4.418, 3.445, 7.958], [9.18, 8.419, 6.083], [9.658, 9.838, 5.407], [4.358, 3.107, 6.388], [4.987, 6.878, 5.376], [2.139, 1.494, 8.485], [9.247, 7.166, 15.36], [1.559, 10.446, 6.415], [3.479, 9.833, 12.987], [0.732, 6.16, 6.147], [6.57, 6.749, 5.866], [5.166, 7.994, 9.095], [3.713, 6.039, 6.038], [9.44, 8.628, 7.702], [3.912, 6.239, 7.642], [5.885, 2.578, 9.959], [4.198, 9.283, 9.284], [3.601, 3.746, 10.266], [8.556, 4.02, 8.464], [9.779, 0.637, 7.651], [4.441, 1.951, 11.969], [5.729, 6.461, 13.944], [2.232, 6.563, 5.645], [0.652, 2.464, 10.272], [5.569, 5.285, 9.526], [9.102, 5.944, 16.446], [8.433, 3.233, 9.828], [2.538, 9.617, 11.699], [7.074, 5.351, 5.216], [8.817, 5.601, 8.787], [9.262, 1.183, 11.601], [9.993, 3.36, 5.978], [0.765, 5.034, 10.098], [2.218, 0.621, 11.141], [3.708, 4.437, 5.69], [0.549, 10.166, 9.603], [3.584, 1.677, 6.299], [10.035, 4.06, 12.169], [7.146, 3.866, 5.884], [2.068, 3.631, 12.184], [3.11, 8.804, 10.402], [8.444, 9.983, 9.714], [6.207, 7.318, 15.232], [5.812, 2.971, 5.654], [0.798, 2.71, 17.671], [0.939, 7.046, 22.472], [7.942, 7.046, 22.464], [4.442, 0.427, 20.994], [6.191, 3.092, 22.094], [7.941, 0.429, 20.996], [6.191, 4.562, 20.702], [9.694, 7.091, 20.509], [9.69, 3.091, 22.101], [9.726, 0.565, 16.719], [1.913, 7.019, 14.969], [7.356, 3.715, 15.311], [2.948, 10.812, 14.715], [6.193, 7.09, 20.509], [9.692, 4.562, 20.71], [4.23, 4.832, 17.046], [1.186, 5.295, 15.452], [0.832, 5.85, 18.832], [0.737, 9.802, 16.943], [7.942, 5.677, 20.991], [7.937, 4.239, 22.522], [4.391, 6.03, 18.84], [0.942, 5.679, 20.997], [8.339, 1.992, 15.541], [6.93, 0.501, 16.315], [7.94, 5.986, 18.802], [1.213, 3.338, 15.75], [2.695, 1.655, 18.328], [3.107, 3.275, 17.254], [7.785, 1.303, 13.846], [2.688, 1.843, 20.512], [2.69, 9.815, 20.71], [9.706, 1.693, 18.426], [10.013, 2.858, 15.062], [2.076, 2.0, 14.575], [0.939, 0.429, 20.997], [6.193, 1.839, 20.511], [7.52, 4.567, 17.009], [2.688, 7.093, 20.513], [0.945, 0.499, 18.881], [4.441, 5.678, 20.993], [3.145, 6.553, 13.56], [4.443, 7.044, 22.467], [4.708, 0.983, 14.977], [9.69, 9.814, 20.705], [4.442, 4.237, 22.52], [4.671, 8.627, 18.444], [6.192, 9.811, 20.705], [6.307, 10.366, 18.047], [7.408, 8.65, 18.099], [8.541, 3.017, 17.599], [0.941, 1.797, 22.472], [10.212, 7.16, 13.995], [9.878, 6.947, 18.313], [2.691, 3.091, 22.097], [10.008, 8.131, 16.443], [7.94, 9.488, 22.522], [0.938, 9.489, 22.522], [1.062, 8.397, 18.375], [4.474, 0.746, 18.799], [2.951, 7.623, 18.502], [2.69, 8.342, 22.098], [4.442, 9.486, 22.521], [0.942, 4.239, 22.524], [7.931, 0.618, 18.921], [7.942, 1.796, 22.471], [3.024, 6.794, 16.7], [4.44, 1.795, 22.466], [2.691, 4.564, 20.708], [9.691, 1.842, 20.515], [6.192, 8.34, 22.094], [9.69, 8.34, 22.095], [6.175, 7.204, 18.476], [5.42, 8.645, 15.591], [10.069, 7.954, 12.061], [6.123, 6.325, 16.578], [1.704, 9.065, 15.283], [4.175, 4.69, 15.104], [7.785, 7.639, 14.902], [8.264, 3.012, 11.921], [6.232, 10.338, 14.239], [2.487, 0.352, 16.817], [5.806, 3.994, 17.741]]}, "run_times": ["melt and quench of 2 cells with the learned potential PET-MAD, 64 runs (155 atoms): 1,879 to 5,284 s each on 4 vCPUs (AMD EPYC, Intel Xeon).", "r²SCAN relaxation, 128 runs (155 atoms): 81 to 1,087 s each on 16 vCPUs (AMD EPYC, Intel Xeon).", "HSE06 single point, 4 runs (155 atoms): 502 to 830 s each on 16 vCPUs (AMD EPYC, Intel Xeon)."]}